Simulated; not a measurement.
{"formula": "CoIn2SnO6", "space_group": "R3", "property": "Bader charges", "method": {"name": "r²SCAN+U (U = 2.3 eV on Co), with Bader's analysis of the density", "program": "our DFT code", "known_error": "In our tests on over 100 crystals, our DFT code's and VASP's mean charges of an element differed by 0.01 e in the median, and by about 0.3 e at most, in perchlorates, where our DFT code's match a calculation with all the electrons."}, "notes": ["A Bader charge is not an oxidation state: in a salt it's usually smaller, and in an alloy it also counts how the atoms share the space.", "Our own script averages the atoms' charges, and gives any maximum of the density on a bond between two like atoms of a non-metal or metalloid to those atoms.", "The values leave out spin–orbit coupling.", "The remaining notes are on the crystal's structure and ground state.", "In our tests on oxides, the gap in r²SCAN with a U missed measured ones by 0.5 eV on average, and was about as often too wide as too narrow.", "r²SCAN+U can choose the wrong magnetic order, or give one to a crystal that really has none."], "values": {"mean_charges_e": {"Co": 1.42, "In": 1.96, "Sn": 2.52, "O": -1.31}, "mean_basin_volumes_Å3": {"Co": 9.7, "In": 12.0, "Sn": 10.2, "O": 12.8}}, "structure": {"cell": {"a": 5.403, "c": 14.301}, "sites": [["Co", "3a", 0, 0, 0], ["In", "3a", 0, 0, 0.2167], ["In", "3a", 0, 0, 0.718], ["Sn", "3a", 0, 0, 0.5067], ["O", "9b", 0.012, 0.7123, 0.6056], ["O", "9b", 0.0205, 0.3131, 0.1075]], "relaxed_in": "r²SCAN+U (U = 2.3 eV on Co)", "starting_structure": "a calculated one from the Alexandria database"}, "ground_state": {"method": "r²SCAN+U", "program": "our DFT code", "energy_above_hull_meV_per_atom": 26, "magnetic_order": "antiferromagnetic"}, "run_times": {"this_property": ["Our DFT code, r²SCAN+U single point with Bader charges (20 atoms, 200 k-points, spin-polarised): 1.8 min on 16 vCPUs (AMD EPYC)."]}}